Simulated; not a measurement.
{"formula": "NaPb2BiSe4", "space_group": "P2/m", "property": "a calculation that gave no result", "of": {"calculation": "an absorption spectrum with spin–orbit coupling", "settings": {"gap": "HSE06", "wavelength": 589, "thickness": 500}}, "method": {"name": "an absorption spectrum with spin–orbit coupling, for the crystal as relaxed in r²SCAN+rVV10", "program": "dft"}, "notes": ["The remaining notes are on the crystal's structure and ground state.", "The ground state's two gaps alone don't show whether spin–orbit coupling has inverted the bands.", "Without spin–orbit coupling, the gap in r²SCAN+rVV10 of a compound of Pb, Bi or Po can be far wider than the real one, as it is in PbTe and Bi₂Te₃.", "With spin–orbit coupling a gap in r²SCAN+rVV10 is usually too narrow, unless the bands are inverted, so it needn't be nearer the real one than the gap without."], "structure": {"cell": {"a": 7.347, "b": 4.265, "c": 7.373, "beta": 108.75}, "sites": [["Na", "1a", 0, 0, 0], ["Pb", "1e", 0.5, 0.5, 0], ["Pb", "1g", 0.5, 0, 0.5], ["Bi", "1f", 0, 0.5, 0.5], ["Se", "2m", 0.2361, 0, 0.747], ["Se", "2n", 0.2411, 0.5, 0.2502]], "relaxed_in": "r²SCAN+rVV10", "starting_structure": "a calculated one from the Alexandria database"}, "ground_state": {"method": "r²SCAN+rVV10", "program": "dft", "energy_above_hull_meV_per_atom": 31, "magnetic_order": "none"}, "notes_on_the_results": {"notes": ["With spin–orbit coupling r²SCAN's bands have no gap, against 0.28 eV without it, and a metal's spectrum with the coupling hasn't been set up here."]}, "run_times": {"this_calculation": ["r²SCAN single point, 2 runs (8 atoms): 11 s (48 k-points) and 22 s (180 k-points) on 4 vCPUs (Intel Xeon).", "r²SCAN single point with band energies (8 atoms, 120 k-points, bands at 192 k-points): 12 s on 16 vCPUs (Intel Xeon).", "r²SCAN single point with band energies, 2 runs (8 atoms, 120 k-points): 19 s (bands at 5 k-points) and 23 s (bands at 34 k-points) on 4 vCPUs (Intel Xeon).", "r²SCAN+SOC single point with band energies (8 atoms, 80 k-points, with a search for the band edges over many further k-points): 12 s on 16 vCPUs (Intel Xeon).", "Together these used 11 vCPU-minutes."]}}